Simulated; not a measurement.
{"formula": "Mo3Al8", "space_group": "C2/m", "property": "Seebeck coefficient against doping and temperature", "of": {"carriers": "electrons"}, "method": {"name": "Boltzmann equation at a constant relaxation time, on r²SCAN's bands with spin–orbit coupling", "program": "The DFT code and BoltzTraP2 26.3.1", "known_error": "In our tests on six undoped semimetals at 300 K, it had the wrong sign in four, and missed the measured coefficients by 9 to 177 μV/K. Our only test on a doped crystal whose bands overlap by over 0.1 eV in r²SCAN was Cu₃SbSe₄, which is really a semiconductor, and there it missed measured coefficients by up to 340 μV/K."}, "notes": ["BoltzTraP2 interpolated the bands from 497 k-points that symmetry leaves distinct, and misses further points near the edges by about 1 meV.", "In an intermetallic compound of a transition metal, HSE06 can make the gap far too wide.", "Each mass is that of one parabolic band with as many electrons and the same conductivity or Seebeck coefficient. Those are of the electrons alone, and count the undoped crystal's own among them.", "The values without an axis are for grains of all orientations side by side. In so low a symmetry the axes are the conductivity's principal ones, which are found anew at each doping and temperature.", "While one sign of carrier conducts, the coefficient depends on how the relaxation time changes with energy, and not on its length. The second set of values has scattering in proportion to the density of states, which in doped crystals missed measurements by more, nearly always falling short, and sometimes had the wrong sign. Among undoped semimetals it had the measured sign in CoSi, NbP, NbAs and TaAs, but on r²SCAN's bands not in Fe₂VAl.", "Doping only moves the Fermi level in the static crystal's bands, which is crude at 10²¹ per cm³. Phonon drag and polarons are left out, and whether the crystal can be so doped or so heated isn't calculated."], "caution": "Some of these results are doubtful; see the notes after them.", "values": {"net_doping_per_cm3": [1e+18, 1e+19, 1e+20, 1e+21], "seebeck_coefficient_microvolt_per_K": {"300 K": [-24, -29, -58, -21], "600 K": [-45, -48, -71, -43], "900 K": [-58, -60, -73, -63]}, "seebeck_coefficient_with_scattering_by_density_of_states_microvolt_per_K": {"300 K": [-85, -82, -37, 6], "600 K": [-76, -74, -56, 3], "900 K": [-69, -68, -59, -2]}, "seebeck_coefficient_by_axis_microvolt_per_K": {"best conducting": {"300 K": [-50, -53, -61, -20], "600 K": [-67, -70, -82, -42], "900 K": [-77, -78, -85, -63]}, "second": {"300 K": [-5, -11, -57, -19], "600 K": [-32, -35, -64, -37], "900 K": [-52, -53, -67, -53]}, "third": {"300 K": [6, 0, -49, -29], "600 K": [-10, -14, -52, -55], "900 K": [-24, -27, -50, -79]}}, "conductivity_over_relaxation_time_1e18_per_ohm_m_s": {"300 K": [5.4, 5.5, 8.1, 40], "600 K": [8.9, 9.0, 11, 39], "900 K": [13, 13, 15, 37]}, "conductivity_over_relaxation_time_by_axis_1e18_per_ohm_m_s": {"best conducting": {"300 K": [7.5, 7.8, 13, 60], "600 K": [13, 13, 16, 58], "900 K": [19, 19, 21, 55]}, "second": {"300 K": [5.4, 5.5, 7.7, 39], "600 K": [9.0, 9.1, 11, 38], "900 K": [13, 14, 15, 36]}, "third": {"300 K": [3.1, 3.1, 4.1, 23], "600 K": [5.0, 5.0, 5.6, 22], "900 K": [7.6, 7.6, 8.1, 22]}}, "undoped_seebeck_coefficient_microvolt_per_K": {"300 K": -23, "600 K": -44, "900 K": -58}, "undoped_seebeck_coefficient_with_scattering_by_density_of_states_microvolt_per_K": {"300 K": -85, "600 K": -76, "900 K": -69}, "undoped_seebeck_coefficient_by_axis_microvolt_per_K": {"best conducting": {"300 K": -49, "600 K": -67, "900 K": -77}, "second": {"300 K": -4, "600 K": -31, "900 K": -52}, "third": {"300 K": 7, "600 K": -9, "900 K": -24}}, "undoped_conductivity_over_relaxation_time_1e18_per_ohm_m_s": {"300 K": 5.3, "600 K": 8.9, "900 K": 13}, "undoped_conductivity_over_relaxation_time_by_axis_1e18_per_ohm_m_s": {"best conducting": {"300 K": 7.5, "600 K": 13, "900 K": 19}, "second": {"300 K": 5.4, "600 K": 9.0, "900 K": 13}, "third": {"300 K": 3.1, "600 K": 5.0, "900 K": 7.6}}, "undoped_carriers_of_each_sign_per_cm3": {"300 K": 4.8e+19, "600 K": 1e+20, "900 K": 1.9e+20}, "fermi_level_above_the_conduction_band_bottom_eV": {"300 K": [0.11, 0.11, 0.17, 0.48], "600 K": [0.14, 0.14, 0.18, 0.47], "900 K": [0.18, 0.18, 0.2, 0.45]}, "conductivity_mass_in_electron_masses": {"300 K": [0.33, 0.34, 0.38, 0.7], "600 K": [0.41, 0.41, 0.43, 0.72], "900 K": [0.5, 0.5, 0.52, 0.76]}, "seebeck_mass_in_electron_masses": {"300 K": [0.47, 0.48, 0.52, 0.71], "600 K": [0.55, 0.55, 0.57, 0.72], "900 K": [0.62, 0.62, 0.63, 0.73]}, "highest_power_factor_over_relaxation_time_1e10_W_per_m_K2_s": {"300 K": 3.2, "600 K": 9.7, "900 K": 16}, "doping_at_that_power_factor_per_cm3": {"300 K": 2e+20, "600 K": 4e+20, "900 K": 6e+20}, "seebeck_coefficient_at_that_power_factor_microvolt_per_K": {"300 K": -51, "600 K": -70, "900 K": -77}, "overlap_of_these_bands_eV": 0.12}, "structure": {"cell": {"a": 9.175, "b": 3.632, "c": 10.026, "beta": 100.91}, "sites": [["Mo", "2a", 0, 0, 0], ["Mo", "4i", 0.0947, 0, 0.6595], ["Al", "4i", 0.1865, 0, 0.2777], ["Al", "4i", 0.2724, 0, 0.9098], ["Al", "4i", 0.3681, 0, 0.5417], ["Al", "4i", 0.4603, 0, 0.1795]], "relaxed_in": "r²SCAN", "starting_structure": "a calculated one from the Materials Project"}, "ground_state": {"method": "r²SCAN", "program": "dft", "energy_above_hull_meV_per_atom": 0, "magnetic_order": "none"}, "notes_on_the_results": {"notes": ["The undoped crystal's own electrons and holes change the coefficient by 10 μV/K or more up to 10²⁰ per cm³ at 300 K, up to 10²⁰ at 600 K and up to 10²⁰ at 900 K, and the second set's often at heavier doping and lower temperature too. Those values hang on the overlap, and on giving electrons and holes the same relaxation time. HSE06 gives these bands a gap of 0.18 eV.", "The bands have an overlap of 0.12 eV, against an overlap of 0.12 eV without spin–orbit coupling. A narrow gap or an overlap can change much with the method, and these results with it.", "Within 0.3 eV of their bottom, the conduction bands have minima at the zone-boundary point k = (1, 0, 0) (one valley) and at the zone-boundary point k = (1, 0, 0) (one valley, 0.04 eV higher). Here k is in the reciprocal axes of the conventional cell. Valleys with a barrier of under 15 meV between them count as one.", "If the real crystal has a gap, even HSE06 may leave it too narrow or closed, since the structure was relaxed without one, which can move the bonds that set it.", "The undoped values hang on the overlap, and the coefficient above all on the assumption that electrons and holes have the same relaxation time.", "The highest power factor is sought among the dopings of 10¹⁷ to 10²¹ per cm³ that give the coefficient the carriers' own sign, and leave the Fermi level within 0.5 eV of the overlap. At 300, 600 and 900 K its coefficient is under 100 μV/K in size, so the carriers' own conduction of heat would leave a poor thermoelectric.", "The remaining notes are on the crystal's structure and ground state.", "The ground state's bands, in r²SCAN, touch or overlap only slightly, and that functional can close a real gap."]}, "run_times": {"this_property": ["r²SCAN+SOC single point with band energies, 4 runs (11 atoms, 400 k-points): from 43 s (bands at 69 k-points) to 2.0 min (bands at 122 k-points) on 16 vCPUs, summing to 5.9 min.", "BoltzTraP2, band interpolation and Boltzmann transport (11 atoms, 11 bands, 497 irreducible k-points): 51 s on 4 vCPUs (AMD EPYC).", "BoltzTraP2, band interpolation and search for valleys (11 atoms, 11 bands, 497 irreducible k-points): 31 s on 4 vCPUs (AMD EPYC).", "Together these used 99 vCPU-minutes."]}}